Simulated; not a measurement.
{"formula": "CsBiMgSe3", "space_group": "P2_1/m", "property": "electric field gradients and quadrupole couplings", "method": {"name": "r²SCAN+rVV10", "program": "dft", "known_error": "In our tests on 74 crystals, 83 quadrupole couplings of various elements lay typically 10% from the measured ones, and within 25% four times in five, though small ones can be far off."}, "notes": ["The gradients are for atoms at rest. Vzz is the tensor's principal value of largest size. A coupling is the size of eQVzz/h, for the isotope's tabulated quadrupole moment Q (Stone, IAEA, INDC(NDS)-0833, 2021, and for Bi arXiv:2503.19488). A site's number counts its element's sites in the structure's order. The gradients are calculated with harder PAW data than usual, which can change the gradients at elements other than Bi by about a tenth.", "Spin–orbit coupling is left out, which can move the gradients at and beside Bi. In our tests it moved some heavy elements' by next to nothing, and Bi's in Bi₂Se₃ by over half.", "The remaining notes are on the crystal's structure and ground state.", "Without spin–orbit coupling, the gap in r²SCAN+rVV10 of a compound of Pb, Bi or Po can be far wider than the real one, as it is in PbTe and Bi₂Te₃.", "With spin–orbit coupling a gap in r²SCAN+rVV10 is usually too narrow, so it needn't be nearer the real one than the gap without."], "caution": "Some of these results are doubtful; see the notes after them.", "structure": {"cell": {"a": 9.702, "b": 4.304, "c": 10.251, "beta": 109.24}, "sites": [["Cs", "2e", 0.2091, 0.25, 0.2423], ["Bi", "2e", 0.6663, 0.25, 0.1252], ["Mg", "2e", 0.0891, 0.25, 0.6124], ["Se", "2e", 0.1247, 0.25, 0.8707], ["Se", "2e", 0.5339, 0.25, 0.8423], ["Se", "2e", 0.8117, 0.25, 0.4643]], "relaxed_in": "r²SCAN+rVV10", "starting_structure": "a calculated one from the Alexandria database"}, "values": {"sites": {"Cs": {"Vzz_1e21_V_per_m2": -4.62, "asymmetry": 0.86, "isotope": "133Cs", "quadrupole_coupling_size_MHz": 0.383, "highest_NQR_line_MHz": 0.076}, "Bi": {"Vzz_1e21_V_per_m2": -11.3, "asymmetry": 0.17, "Vzz_axis": "towards a neighbouring Se", "isotope": "209Bi", "quadrupole_coupling_size_MHz": 115, "highest_NQR_line_MHz": 19.1}, "Mg": {"Vzz_1e21_V_per_m2": 0.74, "asymmetry": 0.43, "isotope": "25Mg", "quadrupole_coupling_size_MHz": 3.57, "highest_NQR_line_MHz": 1.04}, "Se1": {"Vzz_1e21_V_per_m2": -10.1, "asymmetry": 0.5}, "Se2": {"Vzz_1e21_V_per_m2": 12.1, "asymmetry": 0.17}, "Se3": {"Vzz_1e21_V_per_m2": -3.35, "asymmetry": 0.72}}}, "ground_state": {"method": "r²SCAN+rVV10", "program": "dft", "energy_above_hull_meV_per_atom": 24, "magnetic_order": "none"}, "notes_on_the_results": {"notes": ["By Löwdin's projections, Bi's p orbital along the axis of Vzz holds 0.78 electrons, and the two across it 0.76 each on average. These counts move charge from anions to cations, so they compare only between sites with like neighbours, and to about 0.03 electron. In our tests an imbalance of under 0.2 electron followed the gradient poorly.", "Where the asymmetry is near 1, Vzz's sign and axis say little."]}, "run_times": {"this_property": ["r²SCAN+rVV10 single point with electric field gradients (12 atoms, 100 k-points, 800 eV cutoff): 30 s on 16 vCPUs (AMD EPYC).", "r²SCAN+rVV10 single point (12 atoms, 100 k-points): 20 s on 16 vCPUs (Intel Xeon).", "Together these used 13 vCPU-minutes."]}}